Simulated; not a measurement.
{"formula": "Pt3Ag3Au", "space_group": "P6_3/m", "property": "relaxed structure and formation energy", "method": {"name": "r²SCAN", "program": "our DFT code", "known_error": "On alloys and other crystals with few anions or none in our tests, it missed measured formation enthalpies by 0.05 eV per atom and volumes by 1.5% on average. Its competing phases and elements may have used any of our builds. Put on one zero, their energies agreed within 0.13 meV per atom in nine of ten, but about one magnetic run in fifty ended in another state."}, "notes": ["A learned potential took the relaxation's first steps, and DFT finished it. No distortion of lower symmetry was looked for, except any that an order of spins or orbitals brings, so the crystal may be unstable against one.", "The values with spin–orbit coupling rest on a further run, with no atom moved. All the others leave it out. In our tests on six compounds, our DFT code and VASP differed by 0.01 eV per atom on average in the coupling's effect on the formation energy.", "The hull is built from a list of measured and predicted phases of these elements, in the same method. Most of those were relaxed by a learned potential and then loosely by DFT, which in a few left the potential's cell as it was.", "In our tests the cohesive energies of 22 transition metals missed by 0.4 eV per atom on average, and a compound carries its elements' errors in proportion.", "The states at the Fermi level are averaged over about 0.1 eV.", "The formation energy is relative to fcc Pt, fcc Ag and fcc Au.", "Our list of phases has no other structure of this formula, so none was compared."], "values": {"formation_energy_eV_per_atom": -0.006, "energy_above_hull_meV_per_atom": 68, "cohesive_energy_eV_per_atom": 4.16, "band_gap_eV": 0.0, "states_at_fermi_level_per_eV_per_atom": 0.42, "unenhanced_sommerfeld_coefficient_mJ_per_K2_per_mol_of_atoms": 0.99, "density_g_per_cm3": 16.05, "volume_Å3_per_atom": 16.34, "magnetic_order": "none", "formation_energy_with_spin_orbit_eV_per_atom": 0.005, "band_gap_with_spin_orbit_eV": 0.0, "states_at_fermi_level_with_spin_orbit_per_eV_per_atom": 0.48, "dimensions_of_bonding": 3, "is_polar": false, "nearest_neighbours_Å": {"Pt–Pt": 2.76, "Pt–Ag": 2.82, "Ag–Au": 2.84}, "neighbours": {"Pt": "6 Pt (2 at 2.76 and 4 at 2.82 Å), 5 Ag at 2.82 to 2.91 Å and 1 Au at 2.89 Å [anticuboctahedron]", "Ag": "5 Pt at 2.82 to 2.91 Å, 3 Au (1 at 2.84 and 2 at 2.86 Å) and 4 Ag (2 at 2.86 and 2 at 2.88 Å) [anticuboctahedron]", "Au": "9 Ag (3 at 2.84 and 6 at 2.86 Å) and 3 Pt at 2.89 Å [anticuboctahedron]"}, "lowest_mixture_of_other_formulas": [{"formula": "PtAg", "space_group": "R-3m", "share_of_atoms": 0.762, "formation_energy_eV_per_atom": -0.082, "structure_is_from": "the Materials Project"}, {"formula": "AgAu3", "space_group": "Pm-3m", "share_of_atoms": 0.191, "formation_energy_eV_per_atom": -0.06, "structure_is_from": "the Materials Project"}, {"formula": "Pt", "share_of_atoms": 0.048}], "energy_above_that_mixture_meV_per_atom": 68}, "structure": {"cell": {"a": 7.532, "c": 4.657}, "sites": [["Pt", "6h", 0.0461, 0.2309, 0.25], ["Ag", "6h", 0.4726, 0.3791, 0.25], ["Au", "2c", "1/3", "2/3", 0.25]], "relaxed_in": "r²SCAN", "before_relaxation": {"source": "a calculated one from the Alexandria database", "space_group": "P6_3/m", "cell": {"a": 7.598, "c": 4.705}, "sites": [["Pt", "6h", 0.0459, 0.2304, 0.25], ["Ag", "6h", 0.4719, 0.3787, 0.25], ["Au", "2c", "1/3", "2/3", 0.25]]}}, "notes_on_the_results": {"notes": ["No lower state came from starting with parallel spins."]}, "run_times": {"relaxation_and_ground_state": ["The learned potential PET-MAD, first guess at the structure, which DFT may not use (14 atoms): 15 s on 4 vCPUs (AMD EPYC).", "Our DFT code, r²SCAN single point, 4 runs (14 atoms): from 19 s (45 k-points, spin-polarised) to 35 s (200 k-points, spin-polarised, light settings) on 4 vCPUs (Intel Xeon), summing to 1.7 min.", "Our DFT code, r²SCAN single point (14 atoms, 539 k-points): 15 s on 16 vCPUs (Intel Xeon).", "Our DFT code, r²SCAN relaxation, 2 runs (14 atoms): 7 s (539 k-points, 4 steps) and 9 s (200 k-points, 5 steps) on 16 vCPUs.", "Our DFT code, r²SCAN single point with band energies (14 atoms, 243 k-points, bands at 128 k-points): 23 s on 16 vCPUs (Intel Xeon).", "Our DFT code, r²SCAN single point with density of states (14 atoms, 112 k-points, 896-point k-mesh for the density of states): 10 s on 16 vCPUs (Intel Xeon).", "Our DFT code, r²SCAN+SOC single point with density of states (14 atoms, 112 k-points, 896-point k-mesh for the density of states): 44 s on 16 vCPUs (Intel Xeon).", "Together these used 36 vCPU-minutes."]}}